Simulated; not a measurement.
{"formula": "Rb2Pb2Te2S", "space_group": "C2/m", "property": "band gap", "method": {"name": "HSE06, without phonons or spin–orbit coupling, but for the values that name the coupling", "program": "our DFT code", "known_error": "In our tests on 56 compounds of Tl, Pb or Bi, HSE06 without spin–orbit coupling missed the measured gap by 0.5 eV on average, and was usually too wide."}, "notes": ["HSE06's band edges were sought on its k-mesh, at points where the ground state's bands lie at or near their edges, and where its own levels pointed to a narrower gap. So a place that symmetry doesn't fix is usually taken from those bands, and is only rough.", "The change that spin–orbit coupling makes to the gap is from HSE06 made self-consistent with it.", "In our tests on 16 gaps under 4 eV, HSE06 with the coupling was 0.2 eV narrower than measured on average, and it can be 1 eV narrower in an ionic crystal.", "Coordinates of k are in the reciprocal axes of the conventional cell."], "structure": {"cell": {"a": 16.154, "b": 4.927, "c": 8.149, "beta": 120.2}, "sites": [["Rb", "4i", 0.4619, 0, 0.6957], ["Pb", "4i", 0.1909, 0, 0.1064], ["Te", "4i", 0.1631, 0, 0.7063], ["S", "2a", 0, 0, 0]], "relaxed_in": "r²SCAN+rVV10", "starting_structure": "a calculated one from the Alexandria database"}, "values": {"band_gap_eV": 1.49, "gap_type": "indirect", "valence_top_at": "near k = (1, 0.11, 0)", "conduction_bottom_at": "zone-boundary point k = (1, 0, −0.5)", "least_direct_gap_eV": 1.58, "least_direct_gap_at": "zone-boundary point k = (1, 0, 0)", "band_gap_with_spin_orbit_eV": 0.92, "least_direct_gap_with_spin_orbit_eV": 1.15}, "ground_state": {"method": "r²SCAN+rVV10", "program": "our DFT code", "energy_above_hull_meV_per_atom": 71, "band_gap_eV": 1.22, "band_gap_with_spin_orbit_eV": 0.71, "magnetic_order": "none"}, "repeats": [{"of": "relaxation and ground state", "report": ["VASP relaxed Rb₂Pb₂Te₂S again in r²SCAN+rVV10, from our DFT code's structure but with its own starting spins, with VASP's own PAW files and energies of the elements. Our DFT code's values are in brackets.", "It has space group C2/m, with a = 16.128 Å (16.154 Å), b = 4.942 Å (4.927 Å), c = 8.169 Å (8.149 Å), β = 120.13° (120.20°), and no atom shifted by more than 0.022 Å within the cell.", "Formation energy: −0.791 eV per atom (−0.790).", "Volume: 40.23 Å³ per atom (40.03).", "Gap in HSE06: 1.50 eV (1.49).", "Gap in r²SCAN+rVV10: 1.23 eV (1.22).", "For the gap, VASP ran HSE06 on a coarse k-mesh. Its gap is corrected by the change in our DFT code's from that mesh to the ground state's, which is under 0.01 eV."], "run_times": {"this_calculation": ["The learned potential PET-OMat, finite-difference Hessian to precondition DFT's relaxation, 2 runs (7 atoms): 7 to 8 s each on 4 vCPUs (Intel Xeon).", "Our DFT code, HSE06 single point with band energies (7 atoms, 10 k-points, bands at 3 k-points): 15 s on 16 vCPUs (Intel Xeon)."]}}], "run_times": {"this_property": ["Our DFT code, HSE06 single point with band energies, 2 runs (7 atoms): 15 s (16 k-points, bands at 3 k-points) and 24 s (48 k-points, bands at 6 k-points) on 16 vCPUs (Intel Xeon).", "Our DFT code, HSE06+SOC single point with band energies (7 atoms, 16 k-points, bands at 3 k-points): 87 s on 16 vCPUs (Intel Xeon).", "Together these used 34 vCPU-minutes."]}}